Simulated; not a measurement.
{"material": "GaN with Y on 8.33% of the cation sites, as a (0001) film at -2% biaxial strain", "series": ["GaN with 4 X on cation sites, in a cell of 48 formula units, as a film at -2% strain: the element X changes", "Wurtzites with 4 Y on cation sites, in a cell of 48 formula units, as a film at -2% strain: the host changes", "GaN with 4 Y on cation sites, in a cell of 48 formula units, as a film: the strain changes", "GaN with n Y on cation sites, in a cell of 48 formula units, as a film at -2% strain: the number n changes"], "method": "Plane-wave PAW DFT in our DFT code, with static nuclei, in a neutral periodic cell of 48 formula units, Ga44Y4N48. Structures were searched with the learned potential PET-MAD, which also proposed the steps, and relaxed on r²SCAN+rVV10's forces at the k-point (¼, ¼, ¼). Values in r²SCAN, PBEsol and LDA are each relaxed again in that functional, on its own lattice, and HSE06's are single points on the r²SCAN+rVV10 structures. Energies, gaps and charges are taken on four k-points that include Γ, after a search for lower electronic states, which also tries spin in the main method, and in the others if the gap is narrow. A gap is between the last filled and the first empty level there, a defect's included. The smooth cutoff is centred at 570 eV, or 510 eV in HSE06. The film is a bulk cell with no surfaces, whose plane is held at this strain from the same composition's stress-free wurtzite phase (positive is tensile). Its height is free. The cations are in one fixed quasi-random arrangement. Coordinations are Hoppe's effective ones, with their weighted bond lengths. The layered structure is the wurtzite's own cell, relaxed with each column's mean buckling held at zero, so it needn't be a minimum. Two cells' levels are lined up by the mean electrostatic potential at their N atoms. There is no vibrational, surface or interface energy.", "known_errors": ["The checks against measurements give mean differences, for r²SCAN+rVV10 unless another method is named. Our marks were set beforehand. A value's is in brackets, and changes between compositions or stresses have to be within 50% of their size, with 80% going the right way.", "The lattice constant a, against AlScN and GaScN films: 0.8% off on 13 values (mark 1%); the changes are 31% off; 9 of 9 go the right way. This met our marks.", "The ratio c/a, against AlScN, AlBN, GaScN and ZnMgO films: 0.9% off on 20 values (mark 1.5%); the changes are 33% off; 12 of 12 go the right way. This met our marks.", "The HSE06 gap, against AlScN, AlBN, AlYN and ZnMgO films: 12% off on 13 values (mark 10%); the changes are 39% off; 7 of 8 go the right way. This missed our marks.", "The dopant's share past which rock salt is lower than wurtzite, against where it first appears in films: 33% off on 4 values (mark 25%). This missed our marks. It's 49% against 35 to 40% in AlScN, 37% against 58% in ZnMgO, and 19% against 30% in AlCrN.", "Other dopants weren't checked, nor the effects of vacancies or strain.", "VASP's r²SCAN+rVV10 differs by 1% on 7 energies (of 339 meV per formula unit on average).", "In undoped crystals, on 33 energies (of 350 meV per formula unit on average), the differences from the RPA are 3% for r²SCAN+rVV10, 5% for r²SCAN, 9% for PBEsol, 6% for LDA and 4% for HSE06.", "A doped cell's stress-free phases are searched twice, the second time harder. So a lower form may remain.", "Another quasi-random arrangement of the dopants changed 36 energies between phases by 5% on average, and 27 meV per formula unit at most."], "energy_over_the_wurtzite_phase_meV_per_formula_unit": {"layered hexagonal (held flat)": {"r²SCAN+rVV10": 594.0, "r²SCAN": 572.0, "PBEsol": 560.4, "LDA": 593.2, "HSE06": 578.8, "methods_agree_on_the_sign": "yes"}}, "lowest_of_these": {"r²SCAN+rVV10": "wurtzite", "r²SCAN": "wurtzite", "PBEsol": "wurtzite", "LDA": "wurtzite", "HSE06": "wurtzite"}, "changes": {"from": "GaN with Y on 8.33% of the cation sites, as a (0001) film at 0% biaxial strain", "the layered hexagonal (held flat) phase's energy over the wurtzite phase's, in meV per formula unit": {"r²SCAN+rVV10": 86.2, "r²SCAN": 72.9, "PBEsol": 79.5, "LDA": 87.4, "HSE06": 73.2, "methods_agree_on_the_sign": "yes"}, "the wurtzite phase's gap, in eV": {"r²SCAN+rVV10": 0.1, "r²SCAN": 0.11, "PBEsol": 0.08, "LDA": 0.07, "HSE06": 0.12, "methods_agree_on_the_sign": "yes"}, "the wurtzite phase's last filled and first empty levels, in eV": {"HSE06": [0.0, 0.12]}}, "phases": {"wurtzite": {"search": "PET-MAD relaxed 17 starts, of which 17 kept this phase, and r²SCAN+rVV10 refined 1.", "r²SCAN+rVV10": {"a_A": 3.167, "c_A": 5.28, "c_over_a": 1.667, "mean_u": 0.3731, "least_and_most_buckling_of_a_column_A": [0.54, 0.73], "volume_per_cation_site_A3": 22.93, "by_element": {"Ga": {"coordination": 4.0, "bond_A": 1.934, "bader_charge_e": 1.66}, "Y": {"coordination": 4.0, "bond_A": 2.179, "bader_charge_e": 1.98}, "N": {"coordination": 3.9, "bond_A": 1.943, "bader_charge_e": -1.69}}, "mean_stress_in_the_plane_GPa": -8.2}, "r²SCAN": {"a_A": 3.174, "c_A": 5.289}, "PBEsol": {"a_A": 3.171, "c_A": 5.289}, "LDA": {"a_A": 3.142, "c_A": 5.243}, "gap_eV": {"r²SCAN+rVV10": 2.45, "r²SCAN": 2.45, "PBEsol": 1.98, "LDA": 2.2, "HSE06": 3.33}}, "layered hexagonal (held flat)": {"r²SCAN+rVV10": {"a_A": 3.167, "c_A": 5.591, "c_over_a": 1.765, "mean_u": 0.5, "least_and_most_buckling_of_a_column_A": [0.0, 0.0], "volume_per_cation_site_A3": 24.28, "by_element": {"Ga": {"coordination": 3.2, "bond_A": 1.847, "bader_charge_e": 1.65}, "Y": {"coordination": 4.3, "bond_A": 2.203, "bader_charge_e": 2.03}, "N": {"coordination": 3.0, "bond_A": 1.851, "bader_charge_e": -1.68}}, "mean_stress_in_the_plane_GPa": -17.9}, "r²SCAN": {"a_A": 3.174, "c_A": 5.683}, "PBEsol": {"a_A": 3.171, "c_A": 5.617}, "LDA": {"a_A": 3.142, "c_A": 5.544}, "gap_eV": {"r²SCAN+rVV10": 2.21, "r²SCAN": 2.16, "PBEsol": 1.74, "LDA": 1.93, "HSE06": 3.05}, "last_filled_and_first_empty_levels'_shifts_from_the_wurtzite_phase_eV": {"HSE06": [-0.06, -0.33]}}}, "r²SCAN+rVV10_structure_of_the_wurtzite_phase": {"cell_A": [[9.501, 0.0, 0.0], [0.0, 10.971, 0.0], [0.0, 0.0, 10.56]], "fractional_positions": {"Ga": "0.9986 0.0022 0.0000; 0.1647 0.2506 0.9986; 0.0016 0.1675 0.2501; 0.1590 0.4155 0.2464; 0.9948 0.9995 0.4995; 0.1602 0.2514 0.4994; 0.9996 0.1670 0.7490; 0.1634 0.4177 0.7541; 0.9978 0.5008 0.9996; 0.1640 0.7496 0.0004; 0.0020 0.6673 0.2494; 0.1610 0.9161 0.2452; 0.9937 0.4984 0.5008; 0.1592 0.7536 0.4991; 0.0011 0.6649 0.7496; 0.1615 0.9151 0.7566; 0.3320 0.0004 0.0009; 0.5005 0.2468 0.0063; 0.3292 0.1714 0.2463; 0.5057 0.4093 0.2468; 0.5064 0.2455 0.4932; 0.3301 0.1611 0.7537; 0.3302 0.5024 0.0102; 0.4967 0.7520 0.9943; 0.3291 0.6769 0.2473; 0.5005 0.9207 0.2432; 0.5050 0.7537 0.5070; 0.3280 0.6702 0.7529; 0.5013 0.9168 0.7560; 0.6686 0.0010 0.9990; 0.8335 0.2494 0.9993; 0.6701 0.1641 0.2495; 0.8364 0.4113 0.2505; 0.6746 0.9970 0.4983; 0.8336 0.2487 0.4990; 0.6684 0.1591 0.7470; 0.8389 0.4152 0.7509; 0.6695 0.4982 0.0027; 0.8374 0.7530 0.9959; 0.8386 0.9208 0.2487; 0.6765 0.4976 0.5045; 0.8363 0.7505 0.5064; 0.6712 0.6694 0.7504; 0.8361 0.9175 0.7504", "Y": "0.3354 0.0000 0.4980; 0.5014 0.4089 0.7562; 0.3309 0.5028 0.4847; 0.6656 0.6711 0.2527", "N": "0.0006 0.0051 0.1838; 0.1640 0.2517 0.1820; 0.9980 0.1638 0.4363; 0.1419 0.4085 0.4271; 0.0006 0.0015 0.6860; 0.1673 0.2505 0.6873; 0.9995 0.1673 0.9341; 0.1658 0.4178 0.9406; 0.9966 0.5019 0.1841; 0.1630 0.7503 0.1836; 0.9976 0.6634 0.4366; 0.1463 0.9121 0.4272; 0.0007 0.4990 0.6865; 0.1632 0.7525 0.6859; 0.0003 0.6656 0.9340; 0.1639 0.9164 0.9414; 0.3297 0.0032 0.1896; 0.5015 0.2433 0.1886; 0.3303 0.1875 0.4273; 0.5240 0.4083 0.4322; 0.3296 0.9942 0.7066; 0.4984 0.2245 0.6752; 0.3328 0.1682 0.9392; 0.4966 0.4166 0.9628; 0.3330 0.5022 0.2006; 0.4824 0.7610 0.1736; 0.3340 0.6947 0.4301; 0.5233 0.9092 0.4254; 0.3191 0.5079 0.6921; 0.4989 0.7505 0.6929; 0.3302 0.6666 0.9381; 0.5011 0.9197 0.9391; 0.6701 0.9999 0.1833; 0.8356 0.2470 0.1851; 0.6721 0.1613 0.4341; 0.8345 0.4133 0.4355; 0.6687 0.9941 0.6850; 0.8322 0.2489 0.6855; 0.6661 0.1677 0.9341; 0.8338 0.4151 0.9356; 0.6716 0.4849 0.1831; 0.8515 0.7607 0.1778; 0.6688 0.6650 0.4602; 0.8355 0.9130 0.4350; 0.6842 0.5062 0.6866; 0.8380 0.7526 0.6908; 0.6673 0.6669 0.9394; 0.8340 0.9192 0.9344"}}, "run_times": ["one phase's search with PET-MAD, and its r²SCAN+rVV10 relaxations in our DFT code (96 atoms): 141 s on 4 vCPUs (AMD EPYC).", "one phase's search with PET-MAD, and its r²SCAN+rVV10 relaxations in our DFT code (96 atoms): 112 s on 8 vCPUs (AMD EPYC).", "one phase's r²SCAN+rVV10 relaxations in our DFT code as a clamped film, with starts and steps from PET-MAD (96 atoms): 164 s on 8 vCPUs (Intel Xeon).", "one route's r²SCAN+rVV10 relaxations and elastic bands in our DFT code, with starts and steps from PET-MAD (96 atoms): 1,096 s on 8 vCPUs (AMD EPYC).", "r²SCAN+rVV10 single points in our DFT code, with a search for lower electronic states and Bader charges (96 atoms): 1,517 s on 8 vCPUs (Intel Xeon).", "the phases, bands and saddle relaxed again in r²SCAN, in our DFT code, with steps from PET-MAD (96 atoms): 856 s on 8 vCPUs (Intel Xeon).", "r²SCAN single points in our DFT code, with a search for lower electronic states (96 atoms): 1,344 s on 8 vCPUs (Intel Xeon).", "the phases, bands and saddle relaxed again in PBEsol, in our DFT code, with steps from PET-MAD (96 atoms): 435 s on 8 vCPUs (AMD EPYC).", "PBEsol single points in our DFT code, with a search for lower electronic states (96 atoms): 124 s on 8 vCPUs (Intel Xeon).", "the phases, bands and saddle relaxed again in LDA, in our DFT code, with steps from PET-MAD (96 atoms): 573 s on 8 vCPUs (Intel Xeon).", "LDA single points in our DFT code, with a search for lower electronic states (96 atoms): 78 s on 8 vCPUs (AMD EPYC).", "HSE06 single points in our DFT code, with a search for lower electronic states (96 atoms): 670 s on 16 vCPUs (AMD EPYC)."]}